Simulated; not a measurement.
{"material": "amorphous B₂Hf₂O₇ on GaP", "family": "amorphous insulators on silicon, germanium and other cubic channels", "design": {"channel": "GaP", "host": "Hf", "guest": "B", "share": 0.5, "nitrogen": 0}, "what": "one periodic stack of amorphous B₂Hf₂O₇ and GaP(001), with two interfaces", "formula": "Ga48Hf24B24O96P40", "method": "A stack is periodic, with two abrupt interfaces on GaP(001), and has no native oxide, interlayer, hydrogen or fixed charge. Both of the channel's faces end in Ga. The insulator has just enough extra anions to take the electrons of the faces' cut bonds. The insulator was melted and quenched between the faces by the learned potential PET-MAD, with every mass set to 25 u, under restraints that keep the channel whole, its back bonds free of anions, the anions apart and the film unpolarised. Then r²SCAN relaxed it for up to about eight steps at one k-point, with the channel's inner planes held, and lined up the two sides by the potentials at their atoms. The insulator's edges are medians over 6 cells of the glass alone, which PET-MAD quenched and r²SCAN relaxed. They are from PBE0 with 1/ε∞ of exact exchange, in one snapshot of PET-MAD's zero-point and 300 K vibrations. The channel's edges are HSE06's at r²SCAN's lattice, with the valence edge raised as spin–orbit coupling raises r²SCAN's. The code is our DFT code, but for the channel's lattice and spin–orbit shift and the glass's ε∞, which are VASP's.", "check_against_measurements": {"summary": "This method failed its check, against internal photoemission from one group on 12 channels and photoemission from seven groups on silicon. Between channels, a change in the insulator's conduction edge over the channel's valence edge was 0.68 eV off (root mean square), where 0.5 was allowed and predicting no change gives 0.70. A change of insulator was 0.69 eV off for electrons, against 0.64, and 0.87 for holes, against 0.92. Without silica, both were about twice as far off as predicting no change. Against internal photoemission, the conduction edges of insulators other than silica lay 0.5 eV too low on silicon, on average, and 0.5 eV too high on germanium. Barriers for holes were 0.7 eV too high on average, and Al₂O₃'s and HfO₂'s on silicon 0.9 to 2.3 eV too high. Nine of the alloy channels weren't compared, SiGe among them. The channel's gap, which the barrier for electrons subtracts, is unchecked, as are the density, the permittivity and the bonds.", "properties": {}}, "caveats": ["The potential feels no long-range field, and it sets where the ions near the interface end up, and so the interface's dipole. Melting eight pairs again in r²SCAN moved their mean barriers by up to 0.7 eV, and the standard errors leave that out.", "A stack has a gap if r²SCAN gives it over 0.3 eV at its one k-point. The others are averaged in, and the mean is unsound if they are the majority.", "By our own rule, a cell is partly crystallised if its cations' strongest Bragg peak is over half a perfect crystal's. Glassy ones have 0.15 to 0.4 of it, and some lie between.", "The hybrid's gaps of these glasses can miss those of real films by about 2 eV either way. Silica's is 9.9 eV against a measured 8.9 (Afanas'ev and Stesmans, 2000)."], "this_stack": {"electron_barrier_ev": 1.314, "hole_barrier_ev": 3.772, "r2scan_gap_at_one_k_point_ev": 1.991}, "mean_of_all_stacks": {"electron_barrier_ev": 2.254, "hole_barrier_ev": 2.831, "percent_with_a_gap": 100.0}, "partly_crystallised": false, "strongest_bragg_peak_of_the_cations": 0.18, "mean_atom_of_the_channel_faces": {"bonds_to_insulator_anions": 1.938, "bonds_to_insulator_cations": 0.0, "bonds_along_the_face": 0.0, "share_with_under_four_bonds": 0.062}, "largest_force_left_ev_angstrom": 0.255, "quench_ps": 13.8, "structure_from_learned_potential": {"lattice_angstrom": [[10.9, 0.0, 0.0], [0.0, 10.9, 0.0], [0.0, 0.0, 33.19]], "sites_fractional": [["Ga", 0.0281, 0.0083, 0.4089], ["Ga", 0.239, 0.2175, 0.4195], ["Ga", 0.0143, 0.5205, 0.4113], ["Ga", 0.2357, 0.7491, 0.4086], ["Ga", 0.5146, 0.0105, 0.4118], ["Ga", 0.7445, 0.2441, 0.4055], ["Ga", 0.5166, 0.5071, 0.4132], ["Ga", 0.7295, 0.7163, 0.4176], ["P", 0.1309, 0.3696, 0.3767], ["P", 0.3742, 0.1228, 0.3712], ["P", 0.1269, 0.8758, 0.3647], ["P", 0.3741, 0.6236, 0.3729], ["P", 0.6227, 0.3754, 0.3678], ["P", 0.8801, 0.1181, 0.3707], ["P", 0.6317, 0.8705, 0.374], ["P", 0.871, 0.6225, 0.3701], ["Ga", 0.0026, 0.2529, 0.3309], ["Ga", 0.2547, 0.0025, 0.3274], ["Ga", 0.9947, 0.7473, 0.3283], ["Ga", 0.2505, 0.4977, 0.3312], ["Ga", 0.4966, 0.2488, 0.329], ["Ga", 0.7501, 0.995, 0.3299], ["Ga", 0.4993, 0.7514, 0.3313], ["Ga", 0.7505, 0.4989, 0.3283], ["P", 0.125, 0.125, 0.2874], ["P", 0.375, 0.375, 0.2874], ["P", 0.125, 0.625, 0.2874], ["P", 0.375, 0.875, 0.2874], ["P", 0.625, 0.125, 0.2874], ["P", 0.875, 0.375, 0.2874], ["P", 0.625, 0.625, 0.2874], ["P", 0.875, 0.875, 0.2874], ["Ga", 0.0, 0.0, 0.2463], ["Ga", 0.25, 0.25, 0.2463], ["Ga", 0.0, 0.5, 0.2463], ["Ga", 0.25, 0.75, 0.2463], ["Ga", 0.5, 0.0, 0.2463], ["Ga", 0.75, 0.25, 0.2463], ["Ga", 0.5, 0.5, 0.2463], ["Ga", 0.75, 0.75, 0.2463], ["P", 0.125, 0.375, 0.2053], ["P", 0.375, 0.125, 0.2053], ["P", 0.125, 0.875, 0.2053], ["P", 0.375, 0.625, 0.2053], ["P", 0.625, 0.375, 0.2053], ["P", 0.875, 0.125, 0.2053], ["P", 0.625, 0.875, 0.2053], ["P", 0.875, 0.625, 0.2053], ["Ga", 0.0, 0.25, 0.1642], ["Ga", 0.25, 0.0, 0.1642], ["Ga", 0.0, 0.75, 0.1642], ["Ga", 0.25, 0.5, 0.1642], ["Ga", 0.5, 0.25, 0.1642], ["Ga", 0.75, 0.0, 0.1642], ["Ga", 0.5, 0.75, 0.1642], ["Ga", 0.75, 0.5, 0.1642], ["P", 0.125, 0.125, 0.1232], ["P", 0.375, 0.375, 0.1232], ["P", 0.125, 0.625, 0.1232], ["P", 0.375, 0.875, 0.1232], ["P", 0.625, 0.125, 0.1232], ["P", 0.875, 0.375, 0.1232], ["P", 0.625, 0.625, 0.1232], ["P", 0.875, 0.875, 0.1232], ["Ga", 0.0069, 0.9978, 0.0821], ["Ga", 0.2537, 0.2472, 0.0823], ["Ga", 0.0065, 0.4901, 0.0841], ["Ga", 0.2542, 0.746, 0.0803], ["Ga", 0.503, 0.0007, 0.0828], ["Ga", 0.7554, 0.2448, 0.0814], ["Ga", 0.4991, 0.5018, 0.0796], ["Ga", 0.7467, 0.7497, 0.0837], ["P", 0.1203, 0.3572, 0.042], ["P", 0.3791, 0.1223, 0.0398], ["P", 0.1329, 0.8777, 0.0402], ["P", 0.3733, 0.6202, 0.035], ["P", 0.6388, 0.3769, 0.0379], ["P", 0.8816, 0.1165, 0.04], ["P", 0.6227, 0.8735, 0.0434], ["P", 0.8754, 0.6173, 0.0486], ["Ga", 0.9895, 0.2389, 0.9931], ["Ga", 0.2768, 0.9784, 0.9962], ["Ga", 0.9937, 0.7466, 0.0094], ["Ga", 0.2061, 0.5133, 0.0032], ["Ga", 0.5025, 0.2544, 0.0034], ["Ga", 0.7729, 0.9662, 0.0038], ["Ga", 0.4927, 0.7702, 0.9969], ["Ga", 0.7969, 0.4796, 0.001], ["B", 0.8395, 0.3777, 0.8645], ["O", 0.721, 0.9855, 0.5537], ["O", 0.444, 0.6962, 0.756], ["O", 0.2886, 0.3306, 0.8187], ["O", 0.4598, 0.9558, 0.4606], ["Hf", 0.4312, 0.1835, 0.8337], ["O", 0.0624, 0.8248, 0.5204], ["O", 0.0986, 0.1407, 0.6452], ["O", 0.8625, 0.1212, 0.7886], ["O", 0.818, 0.7495, 0.4626], ["O", 0.7499, 0.0626, 0.8586], ["B", 0.7182, 0.183, 0.8511], ["B", 0.8151, 0.8188, 0.7763], ["O", 0.1445, 0.6682, 0.7322], ["O", 0.7505, 0.8988, 0.753], ["O", 0.0021, 0.4779, 0.6963], ["O", 0.0788, 0.2107, 0.8398], ["O", 0.9217, 0.3845, 0.977], ["Hf", 0.1793, 0.7869, 0.6812], ["O", 0.6789, 0.7599, 0.6245], ["Hf", 0.023, 0.0605, 0.8113], ["O", 0.7647, 0.5945, 0.6627], ["O", 0.7917, 0.26, 0.8745], ["O", 0.4591, 0.2947, 0.7814], ["O", 0.5017, 0.2764, 0.9509], ["O", 0.6102, 0.6205, 0.4358], ["O", 0.6417, 0.1824, 0.6887], ["Hf", 0.8496, 0.0672, 0.9128], ["O", 0.9194, 0.323, 0.5057], ["O", 0.056, 0.9383, 0.6969], ["B", 0.7601, 0.0833, 0.5316], ["Hf", 0.1396, 0.1765, 0.5891], ["O", 0.3557, 0.1406, 0.6691], ["O", 0.7142, 0.6775, 0.8799], ["Hf", 0.6304, 0.9132, 0.5972], ["O", 0.9673, 0.6896, 0.9161], ["O", 0.7769, 0.3021, 0.7582], ["O", 0.8149, 0.5599, 0.9525], ["O", 0.5342, 0.8771, 0.6912], ["O", 0.6132, 0.732, 0.9618], ["O", 0.8442, 0.887, 0.9054], ["B", 0.4847, 0.767, 0.6815], ["O", 0.3671, 0.7259, 0.6813], ["O", 0.0625, 0.1603, 0.5206], ["O", 0.2032, 0.2979, 0.8978], ["Hf", 0.1972, 0.0733, 0.6886], ["B", 0.873, 0.2342, 0.7691], ["O", 0.515, 0.2209, 0.6289], ["B", 0.948, 0.8889, 0.6829], ["O", 0.6419, 0.0431, 0.6396], ["O", 0.3143, 0.2057, 0.6011], ["O", 0.9508, 0.5097, 0.6029], ["B", 0.2357, 0.4155, 0.918], ["O", 0.6325, 0.6455, 0.7898], ["B", 0.6151, 0.1674, 0.4742], ["O", 0.0802, 0.6195, 0.9836], ["O", 0.8653, 0.8309, 0.9839], ["B", 0.5442, 0.7234, 0.7794], ["O", 0.7808, 0.4478, 0.8379], ["O", 0.1683, 0.4249, 0.9557], ["Hf", 0.9879, 0.8146, 0.8723], ["O", 0.7033, 0.1143, 0.4968], ["B", 0.1851, 0.6278, 0.6], ["O", 0.99, 0.2805, 0.7613], ["Hf", 0.3517, 0.8812, 0.7734], ["O", 0.1366, 0.0979, 0.4405], ["O", 0.7425, 0.0575, 0.9582], ["Hf", 0.1503, 0.4651, 0.7285], ["O", 0.1022, 0.662, 0.4316], ["O", 0.0993, 0.5042, 0.7935], ["O", 0.2345, 0.9166, 0.6408], ["O", 0.863, 0.1441, 0.5438], ["O", 0.4604, 0.9132, 0.5866], ["B", 0.442, 0.3288, 0.9189], ["O", 0.5138, 0.0131, 0.8523], ["Hf", 0.7689, 0.7304, 0.9351], ["B", 0.2557, 0.8018, 0.8497], ["O", 0.4635, 0.2794, 0.8817], ["O", 0.1087, 0.0942, 0.7576], ["O", 0.6297, 0.1981, 0.823], ["Hf", 0.6753, 0.9875, 0.7033], ["Hf", 0.0633, 0.6955, 0.7867], ["O", 0.157, 0.5226, 0.5802], ["B", 0.3904, 0.19, 0.633], ["O", 0.3642, 0.4269, 0.9237], ["O", 0.215, 0.0673, 0.955], ["Hf", 0.154, 0.124, 0.905], ["O", 0.3581, 0.0454, 0.7939], ["B", 0.4331, 0.3021, 0.4669], ["O", 0.9603, 0.4967, 0.4641], ["B", 0.6747, 0.6711, 0.6534], ["Hf", 0.2835, 0.8877, 0.5813], ["Hf", 0.7725, 0.6293, 0.8292], ["O", 0.1721, 0.2683, 0.7231], ["O", 0.3139, 0.0613, 0.8725], ["O", 0.3068, 0.9432, 0.5131], ["O", 0.61, 0.0783, 0.7546], ["Hf", 0.0052, 0.5193, 0.9347], ["O", 0.3332, 0.4678, 0.7631], ["O", 0.2614, 0.7117, 0.5832], ["B", 0.9476, 0.2126, 0.5218], ["O", 0.6232, 0.1403, 0.4324], ["B", 0.3579, 0.371, 0.7866], ["O", 0.9915, 0.1609, 0.9407], ["O", 0.002, 0.9191, 0.4556], ["O", 0.9512, 0.4089, 0.8811], ["O", 0.786, 0.8396, 0.8171], ["B", 0.5974, 0.1576, 0.6506], ["O", 0.4402, 0.4143, 0.4506], ["O", 0.2715, 0.9149, 0.7222], ["O", 0.5648, 0.6646, 0.6769], ["O", 0.3818, 0.871, 0.9754], ["O", 0.3717, 0.8499, 0.8563], ["O", 0.8878, 0.7247, 0.7646], ["O", 0.0191, 0.0133, 0.8757], ["B", 0.9033, 0.3839, 0.4698], ["O", 0.969, 0.7691, 0.6716], ["O", 0.5374, 0.8481, 0.7911], ["O", 0.1698, 0.7976, 0.8777], ["Hf", 0.6072, 0.2725, 0.7428], ["O", 0.1673, 0.506, 0.891], ["O", 0.2395, 0.7672, 0.8089], ["O", 0.8359, 0.3345, 0.4398], ["O", 0.55, 0.4195, 0.7159], ["B", 0.3984, 0.9703, 0.8627], ["B", 0.0907, 0.2143, 0.748], ["O", 0.8389, 0.9476, 0.6812], ["O", 0.0338, 0.8774, 0.8101], ["O", 0.5332, 0.249, 0.488], ["B", 0.0523, 0.4537, 0.5874], ["Hf", 0.9889, 0.7435, 0.4736], ["O", 0.2802, 0.4879, 0.6889], ["Hf", 0.6584, 0.9872, 0.8066], ["O", 0.1354, 0.6522, 0.638], ["O", 0.958, 0.6613, 0.8373], ["Hf", 0.9447, 0.5889, 0.6551], ["Hf", 0.1252, 0.9885, 0.5008], ["O", 0.1517, 0.0055, 0.5658], ["O", 0.3288, 0.2344, 0.4652], ["Hf", 0.1216, 0.3919, 0.845], ["B", 0.3531, 0.9113, 0.4745], ["O", 0.0556, 0.3322, 0.5811], ["Hf", 0.4278, 0.5499, 0.7138], ["O", 0.2675, 0.8444, 0.4535]]}, "structure_after_r2scan": {"lattice_angstrom": [[10.9, 0.0, 0.0], [0.0, 10.9, 0.0], [0.0, 0.0, 33.19]], "sites_fractional": [["Ga", 0.0248, 0.0092, 0.4038], ["Ga", 0.238, 0.2272, 0.4152], ["Ga", 0.0136, 0.5232, 0.4123], ["Ga", 0.2382, 0.7484, 0.4074], ["Ga", 0.5138, 0.0156, 0.4101], ["Ga", 0.7452, 0.2483, 0.4048], ["Ga", 0.5173, 0.5127, 0.4126], ["Ga", 0.736, 0.7178, 0.4185], ["P", 0.1284, 0.3754, 0.3753], ["P", 0.3745, 0.1264, 0.3696], ["P", 0.1287, 0.8741, 0.3632], ["P", 0.376, 0.625, 0.3718], ["P", 0.6219, 0.3784, 0.3675], ["P", 0.8766, 0.1208, 0.3689], ["P", 0.633, 0.8719, 0.3747], ["P", 0.8723, 0.6241, 0.3701], ["Ga", 0.0024, 0.2547, 0.3302], ["Ga", 0.2555, 0.0034, 0.3267], ["Ga", 0.9948, 0.7466, 0.3278], ["Ga", 0.2512, 0.4992, 0.3305], ["Ga", 0.4986, 0.2507, 0.3283], ["Ga", 0.7484, 0.9946, 0.3293], ["Ga", 0.5015, 0.7531, 0.3311], ["Ga", 0.7513, 0.5001, 0.3283], ["P", 0.125, 0.125, 0.2874], ["P", 0.375, 0.375, 0.2874], ["P", 0.125, 0.625, 0.2874], ["P", 0.375, 0.875, 0.2874], ["P", 0.625, 0.125, 0.2874], ["P", 0.875, 0.375, 0.2874], ["P", 0.625, 0.625, 0.2874], ["P", 0.875, 0.875, 0.2874], ["Ga", 0.0, 0.0, 0.2463], ["Ga", 0.25, 0.25, 0.2463], ["Ga", 0.0, 0.5, 0.2463], ["Ga", 0.25, 0.75, 0.2463], ["Ga", 0.5, 0.0, 0.2463], ["Ga", 0.75, 0.25, 0.2463], ["Ga", 0.5, 0.5, 0.2463], ["Ga", 0.75, 0.75, 0.2463], ["P", 0.125, 0.375, 0.2053], ["P", 0.375, 0.125, 0.2053], ["P", 0.125, 0.875, 0.2053], ["P", 0.375, 0.625, 0.2053], ["P", 0.625, 0.375, 0.2053], ["P", 0.875, 0.125, 0.2053], ["P", 0.625, 0.875, 0.2053], ["P", 0.875, 0.625, 0.2053], ["Ga", 0.0, 0.25, 0.1642], ["Ga", 0.25, 0.0, 0.1642], ["Ga", 0.0, 0.75, 0.1642], ["Ga", 0.25, 0.5, 0.1642], ["Ga", 0.5, 0.25, 0.1642], ["Ga", 0.75, 0.0, 0.1642], ["Ga", 0.5, 0.75, 0.1642], ["Ga", 0.75, 0.5, 0.1642], ["P", 0.125, 0.125, 0.1232], ["P", 0.375, 0.375, 0.1232], ["P", 0.125, 0.625, 0.1232], ["P", 0.375, 0.875, 0.1232], ["P", 0.625, 0.125, 0.1232], ["P", 0.875, 0.375, 0.1232], ["P", 0.625, 0.625, 0.1232], ["P", 0.875, 0.875, 0.1232], ["Ga", 0.0037, 0.001, 0.0822], ["Ga", 0.2504, 0.2503, 0.082], ["Ga", 0.0022, 0.4942, 0.0839], ["Ga", 0.2506, 0.7496, 0.08], ["Ga", 0.4991, 0.0039, 0.0826], ["Ga", 0.7518, 0.2483, 0.0814], ["Ga", 0.4956, 0.5042, 0.0795], ["Ga", 0.7429, 0.7531, 0.0838], ["P", 0.117, 0.3626, 0.0408], ["P", 0.3749, 0.1263, 0.0385], ["P", 0.1291, 0.8836, 0.0392], ["P", 0.3677, 0.6236, 0.0338], ["P", 0.6343, 0.3804, 0.0373], ["P", 0.8784, 0.1217, 0.0398], ["P", 0.6162, 0.8745, 0.0427], ["P", 0.8709, 0.6221, 0.0478], ["Ga", 0.9828, 0.2512, 0.9934], ["Ga", 0.2702, 0.9871, 0.9943], ["Ga", 0.9863, 0.7552, 0.009], ["Ga", 0.1976, 0.521, 0.0014], ["Ga", 0.497, 0.2603, 0.0021], ["Ga", 0.7645, 0.9741, 0.0045], ["Ga", 0.4815, 0.7766, 0.996], ["Ga", 0.7877, 0.4878, 0.0002], ["B", 0.8195, 0.3969, 0.8628], ["O", 0.6858, 0.0122, 0.5576], ["O", 0.4214, 0.7142, 0.7542], ["O", 0.2681, 0.3529, 0.8166], ["O", 0.4514, 0.9684, 0.4585], ["Hf", 0.4102, 0.2052, 0.8318], ["O", 0.076, 0.8499, 0.5206], ["O", 0.0599, 0.1614, 0.652], ["O", 0.8309, 0.1452, 0.789], ["O", 0.8312, 0.7485, 0.4629], ["O", 0.7281, 0.0823, 0.8592], ["B", 0.6953, 0.2026, 0.8516], ["B", 0.7928, 0.8412, 0.7746], ["O", 0.1144, 0.6935, 0.7284], ["O", 0.7341, 0.9256, 0.7511], ["O", 0.9728, 0.5012, 0.6949], ["O", 0.0555, 0.2329, 0.8362], ["O", 0.9109, 0.3935, 0.9752], ["Hf", 0.1514, 0.8133, 0.6722], ["O", 0.6269, 0.7808, 0.6213], ["Hf", 0.9918, 0.0813, 0.8123], ["O", 0.7358, 0.6229, 0.6565], ["O", 0.7684, 0.282, 0.8742], ["O", 0.4382, 0.3166, 0.7791], ["O", 0.4867, 0.2917, 0.9499], ["O", 0.617, 0.62, 0.4361], ["O", 0.6194, 0.1958, 0.6851], ["Hf", 0.8306, 0.0828, 0.9137], ["O", 0.8624, 0.3453, 0.5057], ["O", 0.0272, 0.9561, 0.6943], ["B", 0.7348, 0.1027, 0.5343], ["Hf", 0.1052, 0.192, 0.5962], ["O", 0.3179, 0.163, 0.6737], ["O", 0.7068, 0.6955, 0.8784], ["Hf", 0.5747, 0.9296, 0.5929], ["O", 0.9567, 0.7031, 0.9141], ["O", 0.7431, 0.3218, 0.7554], ["O", 0.8051, 0.5719, 0.9516], ["O", 0.4994, 0.8978, 0.6982], ["O", 0.6003, 0.7399, 0.9597], ["O", 0.8298, 0.9037, 0.9053], ["B", 0.4563, 0.7891, 0.6839], ["O", 0.3394, 0.7488, 0.6791], ["O", 0.9982, 0.1747, 0.5001], ["O", 0.1855, 0.3116, 0.8947], ["Hf", 0.158, 0.1044, 0.6968], ["B", 0.8386, 0.2584, 0.7695], ["O", 0.4761, 0.236, 0.6306], ["B", 0.9201, 0.9087, 0.6786], ["O", 0.5854, 0.0469, 0.6395], ["O", 0.2721, 0.2433, 0.608], ["O", 0.9194, 0.5111, 0.6028], ["B", 0.2192, 0.427, 0.9161], ["O", 0.6083, 0.665, 0.7889], ["B", 0.6047, 0.1754, 0.4725], ["O", 0.0726, 0.6297, 0.9815], ["O", 0.8558, 0.839, 0.9831], ["B", 0.522, 0.7437, 0.7775], ["O", 0.7634, 0.4652, 0.8348], ["O", 0.1531, 0.4322, 0.9538], ["Hf", 0.9684, 0.8283, 0.8712], ["O", 0.6897, 0.1234, 0.4967], ["B", 0.1514, 0.6384, 0.5944], ["O", 0.9542, 0.3104, 0.7633], ["Hf", 0.3365, 0.9053, 0.7651], ["O", 0.1378, 0.1008, 0.4338], ["O", 0.7273, 0.0683, 0.9592], ["Hf", 0.1219, 0.4965, 0.7267], ["O", 0.1035, 0.6654, 0.4313], ["O", 0.0803, 0.5312, 0.7915], ["O", 0.1873, 0.9217, 0.6272], ["O", 0.8356, 0.166, 0.5468], ["O", 0.4093, 0.9225, 0.577], ["B", 0.426, 0.3421, 0.9181], ["O", 0.492, 0.032, 0.8484], ["Hf", 0.7578, 0.7429, 0.9354], ["B", 0.2368, 0.8235, 0.8431], ["O", 0.4459, 0.2926, 0.8805], ["O", 0.0698, 0.1224, 0.7567], ["O", 0.6081, 0.2171, 0.8229], ["Hf", 0.6502, 0.0055, 0.7019], ["Hf", 0.041, 0.7224, 0.7836], ["O", 0.1168, 0.5345, 0.5742], ["B", 0.3515, 0.215, 0.6377], ["O", 0.3475, 0.4396, 0.922], ["O", 0.2071, 0.0775, 0.9524], ["Hf", 0.1372, 0.138, 0.9046], ["O", 0.3361, 0.0656, 0.7882], ["B", 0.4215, 0.3102, 0.4646], ["O", 0.9628, 0.4993, 0.4653], ["B", 0.6396, 0.6953, 0.651], ["Hf", 0.2308, 0.8963, 0.5664], ["Hf", 0.7526, 0.6475, 0.8268], ["O", 0.141, 0.2983, 0.7266], ["O", 0.2917, 0.0777, 0.8676], ["O", 0.285, 0.9761, 0.5056], ["O", 0.5851, 0.0994, 0.7528], ["Hf", 0.9923, 0.5317, 0.9344], ["O", 0.3116, 0.4885, 0.7606], ["O", 0.2284, 0.7184, 0.5767], ["B", 0.9007, 0.2317, 0.517], ["O", 0.6199, 0.147, 0.4311], ["B", 0.3363, 0.3924, 0.7843], ["O", 0.9779, 0.1713, 0.9401], ["O", 0.9998, 0.9249, 0.4521], ["O", 0.9322, 0.4275, 0.8787], ["O", 0.7626, 0.8612, 0.8153], ["B", 0.5589, 0.167, 0.6497], ["O", 0.4284, 0.4215, 0.4473], ["O", 0.2418, 0.9407, 0.7161], ["O", 0.5405, 0.6901, 0.6791], ["O", 0.3727, 0.878, 0.9731], ["O", 0.3527, 0.8674, 0.8519], ["O", 0.862, 0.745, 0.7625], ["O", 0.0015, 0.0306, 0.8744], ["B", 0.8888, 0.3974, 0.4688], ["O", 0.9432, 0.7917, 0.6647], ["O", 0.5196, 0.8699, 0.7871], ["O", 0.151, 0.8104, 0.8709], ["Hf", 0.5773, 0.2902, 0.738], ["O", 0.1521, 0.52, 0.8896], ["O", 0.2197, 0.7996, 0.8017], ["O", 0.844, 0.3469, 0.4343], ["O", 0.5193, 0.4347, 0.7097], ["B", 0.377, 0.9877, 0.8581], ["B", 0.0552, 0.2472, 0.7505], ["O", 0.8099, 0.9654, 0.6768], ["O", 0.0072, 0.8999, 0.8073], ["O", 0.5216, 0.2571, 0.4852], ["B", 0.0182, 0.4604, 0.5841], ["Hf", 0.0019, 0.7544, 0.4741], ["O", 0.2522, 0.5105, 0.6866], ["Hf", 0.6387, 0.0105, 0.8049], ["O", 0.1041, 0.6632, 0.6329], ["O", 0.9367, 0.6817, 0.8343], ["Hf", 0.9167, 0.6075, 0.6519], ["Hf", 0.1037, 0.0276, 0.4926], ["O", 0.1271, 0.0555, 0.5581], ["O", 0.3157, 0.2441, 0.4632], ["Hf", 0.1013, 0.4136, 0.8432], ["B", 0.3412, 0.926, 0.4708], ["O", 0.0258, 0.3385, 0.5766], ["Hf", 0.4014, 0.5681, 0.7112], ["O", 0.27, 0.8391, 0.4523]]}, "definitions": "The barrier for holes is the channel's valence edge less the insulator's, and that for electrons is the insulator's conduction edge less the channel's. By our own rule, the glass's valence edge passes over one filled level for every 20 anions, which in oxides usually puts it 0.2 to 0.7 eV under the highest, and with nitrogen can put it further. Its conduction edge passes over up to as many empty levels that are spread over fewer than ten atoms.", "run_times": ["r²SCAN and HSE06 on the channel's crystal in our DFT code (8 atoms): 15 s on 16 vCPUs (AMD EPYC).", "melt, quench and vibrations of the glass with PET-MAD, 6 runs (110 atoms): 899 to 1,088 s each on 4 vCPUs (Intel Xeon).", "r²SCAN relaxation of the glass in our DFT code, 6 runs (110 atoms): 247 to 1,365 s each on 16 vCPUs (AMD EPYC, Intel Xeon).", "levels of the glass in our DFT code, once with HSE06 and twice with dielectric-dependent PBE0, 6 runs (110 atoms): 320 to 625 s each on 16 vCPUs (AMD EPYC, Intel Xeon).", "melt and quench of the insulator on the channel with PET-MAD, 10 runs (232 atoms): 1,276 to 3,307 s each on 16 vCPUs (AMD EPYC).", "r²SCAN relaxation of the stack in our DFT code, 10 runs (232 atoms): 201 to 681 s each on 16 vCPUs (AMD EPYC, Intel Xeon)."]}